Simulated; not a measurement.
{"formula": "Ba6AgN3", "space_group": "P2_1/m", "property": "electric field gradients and quadrupole couplings", "method": {"name": "r²SCAN+rVV10", "program": "dft", "known_error": "In our tests on 74 crystals, none a known magnet or with a U, 83 quadrupole couplings lay typically 10% from the measured ones, but small ones can be far off, and in four salts with nearly degenerate d orbitals Fe's Mössbauer splittings were mostly 1.6 to 3 times too large."}, "notes": ["The gradients are those of the magnetic state, whose order, uneven filling of the orbitals or slight distortion can give a site a gradient or an asymmetry that the structure's symmetry forbids. An NQR line leaves out the hyperfine field of that order, which would split it.", "The remaining notes are on the crystal's structure and ground state.", "r²SCAN+rVV10 can give a metal moments that are too large, or that the real one lacks, and can choose the wrong order."], "caution": "Some of these results are doubtful; see the notes after them.", "values": {"sites": null}, "structure": {"cell": {"a": 11.361, "b": 3.945, "c": 14.805, "beta": 106.33}, "sites": [["Ag", "2e", 0.1109, 0.25, 0.4156], ["Ba", "2e", 0.0186, 0.25, 0.7834], ["Ba", "2e", 0.1441, 0.25, 0.0496], ["Ba", "2e", 0.4806, 0.25, 0.7312], ["Ba", "2e", 0.6308, 0.25, 0.57], ["Ba", "2e", 0.6925, 0.25, 0.114], ["Ba", "2e", 0.8007, 0.25, 0.3799], ["N", "2e", 0.2466, 0.25, 0.7558], ["N", "2e", 0.5376, 0.25, 0.3903], ["N", "2e", 0.9173, 0.25, 0.0802]], "relaxed_in": "r²SCAN+rVV10", "starting_structure": "a calculated one from the Alexandria database"}, "ground_state": {"method": "r²SCAN+rVV10", "program": "dft", "energy_above_hull_meV_per_atom": 54, "magnetic_order": "ferromagnetic", "kind_of_order_is_decided_in_this_method": false}, "notes_on_the_results": {"notes": ["The gradients are for atoms at rest. Vzz is the tensor's principal value of largest size, in 10²¹ V/m², and η its asymmetry. C_Q is the size of eQVzz/h, for ¹⁴N, which has spin 1 and Q = +20.44 mb (Stone, IAEA, INDC(NDS)-0833, 2021). A site's number counts its element's sites in the structure's order. None is given as a value, since a gradient at N didn't settle.", "The gradient at N1 didn't settle, since its Vzz of about +0.34 changes by 0.11 on a coarser mesh of k-points.", "At N2, Vzz = −1.87 at 14° to its shortest bond (to Ba) and η = 0.90, so ¹⁴N has C_Q = 0.923 MHz and its highest NQR line at 0.900 MHz. A coarser mesh of k-points changes it by 5%.", "At N3, Vzz = +0.31 at 58° to its shortest bond (to Ba) and η = 0.30, so ¹⁴N has C_Q = 0.155 MHz and its highest NQR line at 0.128 MHz. A coarser mesh of k-points changes it by 19%.", "By Löwdin's projections, N2's p orbital along the axis of Vzz holds 1.40 electrons, and the two across it 1.35 each on average; N3's p orbital along the axis of Vzz holds 1.37 electrons, and the two across it 1.37 each on average. These counts move charge from anions to cations, so they compare only between sites with like neighbours, and to about 0.03 electron. In our tests an imbalance of under 0.2 electron followed the gradient poorly.", "Vzz at other sites: Ag +7.01, Ba1 −6.77, Ba2 −7.67, Ba3 +3.01 (with η = 0.82, so of unsure sign), Ba4 −6.68, Ba5 −7.55, Ba6 −6.50 (with η = 0.94, so of unsure sign).", "At another element's site that isn't called unsure, a coarser mesh of k-points may change the gradient by up to a quarter, or by 0.04 × 10²¹ V/m² where it is small.", "The remaining notes are on the crystal's structure and ground state.", "The magnetic order is undecided, since a rougher run with opposed spins, which are slight within the atomic spheres, ended near or below parallel spins and wasn't followed up."]}, "run_times": {"this_property": ["r²SCAN+rVV10 single point with electric field gradients, 2 runs (20 atoms, spin-polarised): 2.4 min (160 k-points) and 12 min (320 k-points) on 16 vCPUs (AMD EPYC).", "r²SCAN+rVV10 single point (20 atoms, 160 k-points, spin-polarised): 3.6 min on 16 vCPUs (AMD EPYC).", "Together these used 4.9 vCPU-hours."]}}